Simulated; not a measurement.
{"formula": "CsMnSbSe3", "space_group": "Cmc2_1", "property": "magnetic ground state among collinear orders", "method": {"name": "r²SCAN+rVV10", "program": "dft", "known_error": "On insulators without a U in our tests, it told rightly whether a magnet has a net moment or is an antiferromagnet in 124 of 135, missed measured ordered moments by 0.4 μB on average, and gave an order to 9 of 22 that really have none. Its competing phases and elements may have used any of our builds. Put on one zero, their energies agreed within 0.13 meV per atom in nine of ten, but about one magnetic run in fifty ended in another state."}, "notes": ["The moments are spins alone, and a site's is that within a sphere whose radius is about 0.4 of its atom's shortest bond.", "A label such as Se2 counts that element's sites, in the structure's order.", "The values with spin–orbit coupling rest on a further run, with no atom moved and the spins started along c. All the others leave it out.", "Without a U, the gap in r²SCAN+rVV10 of a compound with moments on an open d shell can be several times too narrow."], "caution": "Some of these results are doubtful; see the notes after them.", "structure": {"cell": {"a": 4.169, "b": 15.728, "c": 11.202}, "sites": [["Cs", "4a", 0, 0.2379, 0], ["Mn", "4a", 0, 0.0442, 0.5007], ["Sb", "4a", 0, 0.4989, 0.2525], ["Se", "4a", 0, 0.1221, 0.6959], ["Se", "4a", 0, 0.1224, 0.3061], ["Se", "4a", 0, 0.4501, 0.4816]], "relaxed_in": "r²SCAN+rVV10", "starting_structure": "a calculated one, made by putting other elements into a structure from the Materials Project or the Crystallography Open Database and relaxing it with the learned potential PET-OMat"}, "values": {"magnetic_order": "antiferromagnetic", "kind_of_order_is_decided_in_this_method": true, "net_moment_μB_per_formula_unit": 0.0, "site_moments_μB": {"Mn": [4.2, -4.2], "Se2": [0.04, -0.04]}, "with_spin_orbit": {"sizes_of_spin_moments_μB": {"Mn": 4.2}}, "without_it_on_the_same_k_points": {"sizes_of_spin_moments_μB": {"Mn": 4.2}}, "list_of_orders": [{"order": "the ground state's order (spins opposed in all of the Mn–Mn pairs at 4.19 Å, none at 5.79 Å and half at 8.13 Å)", "energy_meV_per_magnetic_atom": -48}, {"order": "spins opposed in all of the Mn–Mn pairs at 4.19 Å, half at 5.79 Å and half at 8.13 Å", "energy_meV_per_magnetic_atom": -46}, {"order": "spins opposed in all of the Mn–Mn pairs at 4.19 Å, all at 5.79 Å and half at 8.13 Å", "energy_meV_per_magnetic_atom": -44}, {"order": "spins opposed in none of the Mn–Mn pairs at 4.19 Å, all at 5.79 Å and all at 8.13 Å", "energy_meV_per_magnetic_atom": -8.5}, {"order": "parallel spins", "energy_meV_per_magnetic_atom": 0}]}, "ground_state": {"method": "r²SCAN+rVV10", "program": "dft", "energy_above_hull_meV_per_atom": 39}, "notes_on_the_results": {"notes": ["By their coarse meshes of k-points, the list's energies can be several meV off.", "Spins are opposed in all of the Mn–Mn pairs at 4.17 Å and in none at 5.77 Å. The spins form alternating (110) layers, 4.0 Å apart.", "This is the lowest state found from nine collinear starts. The list's distances and energies, per Mn, are from rougher runs with fewer k-points, on the structure relaxed from parallel spins. With the two compared states relaxed and with the full k-points, this state lies 51 meV per Mn below parallel spins. The list leaves out further states, from −8.4 up."]}}